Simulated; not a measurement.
{"formula": "Sr2Pd3Ag", "space_group": "R-3m", "property": "electric field gradients and quadrupole couplings", "method": {"name": "r²SCAN", "program": "our DFT code", "known_error": "In our tests on 74 crystals, 83 quadrupole couplings of various elements lay typically 10% from the measured ones, and within 25% four times in five, though small ones can be far off."}, "notes": ["The gradients are for atoms at rest. Vzz is the tensor's principal value of largest size. A coupling is the size of eQVzz/h, for the isotope's tabulated quadrupole moment Q (Stone, IAEA, INDC(NDS)-0833, 2021).", "The gradient at Pd is what is left of large parts that cancel. In our repeats of gradients over 0.3 × 10²¹ V/m² that passed our other checks, our DFT code's and VASP's sizes differed by over a quarter at 3 of 36 sites of Pd and 12 of 55 of Pt."], "caution": "Some of these results are doubtful; see the notes after them.", "values": {"sites": {"Sr": {"Vzz_1e21_V_per_m2": -0.13, "asymmetry": 0.0, "isotope": "87Sr", "quadrupole_coupling_size_MHz": 0.936, "highest_NQR_line_MHz": 0.156}, "Pd": {"Vzz_1e21_V_per_m2": -11.6, "asymmetry": 0.26, "Vzz_axis": "at 38° to its shortest bond (to Ag)", "isotope": "105Pd", "quadrupole_coupling_size_MHz": 185, "highest_NQR_line_MHz": 54.8}, "Ag": {"Vzz_1e21_V_per_m2": -13.9, "asymmetry": 0.0}}}, "structure": {"cell": {"a": 5.684, "c": 13.494}, "sites": [["Sr", "6c", 0, 0, 0.3755], ["Pd", "9d", 0.5, 0, 0.5], ["Ag", "3a", 0, 0, 0]], "relaxed_in": "r²SCAN", "starting_structure": "a guess, made by putting other elements into another crystal's structure, and relaxing or resizing it with learned potentials"}, "ground_state": {"method": "r²SCAN", "program": "our DFT code", "energy_above_hull_meV_per_atom": 1, "magnetic_order": "none"}, "notes_on_the_results": {"notes": ["By Löwdin's projections, Pd's d orbitals hold 9.43 electrons, and dxy + dx²−y² − (dxz + dyz)/2 − dz² is +0.05, with z along the axis of Vzz. These counts move charge from anions to cations, so they compare only between sites with like neighbours, and to about 0.03 electron. A positive imbalance makes Vzz more positive, but uneven p orbitals, which aren't counted, often outweigh it.", "At Sr and Ag, a coarser mesh of k-points may change the gradient by up to a quarter, or by 0.04 × 10²¹ V/m² where it is small."]}, "run_times": {"this_property": ["Our DFT code, r²SCAN single point with electric field gradients (6 atoms, 15×15×15 k-mesh): 12 s on 16 vCPUs (AMD EPYC).", "Our DFT code, r²SCAN single point with electric field gradients (6 atoms, 12×12×12 k-mesh): 25 s on 4 vCPUs (AMD EPYC).", "Our DFT code, r²SCAN single point (6 atoms, 9×9×9 k-mesh): 13 s on 4 vCPUs (AMD EPYC).", "Together these used 5.7 vCPU-minutes."]}}